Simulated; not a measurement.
{"formula": "PdAu2F6", "space_group": "P-1", "property": "electric field gradients and quadrupole couplings", "method": {"name": "r²SCAN+rVV10", "program": "dft", "known_error": "These runs use's own PAW data, which differ from the ground state's."}, "notes": ["The gradients are for atoms at rest. Vzz is the tensor's principal value of largest size. A coupling is the size of eQVzz/h, for the isotope's tabulated quadrupole moment Q (Stone, IAEA, INDC(NDS)-0833, 2021). A site's number counts its element's sites in the structure's order.", "Spin–orbit coupling is left out, which can move the gradients at and beside Au. In our tests it moved some heavy elements' by next to nothing, and Bi's in Bi₂Se₃ by over half."], "caution": "The crystal's structure or ground state is in some doubt; see the notes after the results.", "structure": {"cell": {"a": 4.407, "b": 4.638, "c": 6.352, "alpha": 75.46, "beta": 91.36, "gamma": 90.79}, "sites": [["Pd", "1a", 0, 0, 0], ["Au", "2i", 0.4215, 0.5895, 0.6621], ["F", "2i", 0.0682, 0.3106, 0.7228], ["F", "2i", 0.2401, 0.139, 0.379], ["F", "2i", 0.3252, 0.7474, 0.9416]], "relaxed_in": "r²SCAN+rVV10", "starting_structure": "a calculated one from the Alexandria database"}, "values": {"sites": {"Pd": {"Vzz_1e21_V_per_m2": null}, "Au": {"Vzz_1e21_V_per_m2": -19.1, "asymmetry": 0.46, "Vzz_axis": "at 89° to its shortest bond (to F)", "isotope": "197Au", "quadrupole_coupling_size_MHz": 253, "highest_NQR_line_MHz": 131}, "F1": {"Vzz_1e21_V_per_m2": 18.1, "asymmetry": 0.75}, "F2": {"Vzz_1e21_V_per_m2": 23.9, "asymmetry": 0.08}, "F3": {"Vzz_1e21_V_per_m2": 15.9, "asymmetry": 0.63}}}, "ground_state": {"method": "r²SCAN+rVV10", "program": "dft", "energy_above_hull_meV_per_atom": null, "magnetic_order": "none"}, "notes_on_the_results": {"notes": ["In 10²¹ V/m², Vzz comes out as −34.5 (asymmetry 0.05) at Pd. That isn't given as a value, since it's what is left of large parts that cancel, on which our codes have disagreed.", "By Löwdin's projections in the DFT code, Au's d orbitals hold 9.13 electrons, and dxy + dx²−y² − (dxz + dyz)/2 − dz² is −0.66, with z along the axis of Vzz. These counts move charge from anions to cations, so they compare only between sites with like neighbours, and to about 0.03 electron. A positive imbalance makes Vzz more positive, but uneven p orbitals, which aren't counted, often outweigh it.", "The gradient at Au is less sure than the known error says. Those of linear gold(I) were 11 to 38% too small, and those of square-planar gold(III) up to 1.9 mm/s off, most of all where the measured one is near zero.", "The remaining notes are on the crystal's structure and ground state.", "In r²SCAN+rVV10, a gap as narrow as this crystal's is often half the real one, or less.", "We don't give the energy above the hull, which is in doubt."]}, "run_times": {"this_property": ["r²SCAN+rVV10 single point with electric field gradients (9 atoms, 288 k-points): 21 s on 4 vCPUs (Intel Xeon).", "r²SCAN+rVV10 single point (9 atoms, 288 k-points): 10 s on 16 vCPUs (AMD EPYC).", "Together these used 4.1 vCPU-minutes."]}}